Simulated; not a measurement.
{"formula": "RbTlPaCl6", "space_group": "P-31c", "property": "magnetic ground state among collinear orders", "method": {"name": "r²SCAN+rVV10", "program": "dft", "known_error": "On compounds of Ce, Yb and the actinides in our tests, it told rightly whether a magnet has a net moment or is an antiferromagnet in 29 of 41, and gave moments to 30 of 43 that have no magnetic order. Its competing phases and elements may have used any of our builds. Put on one zero, their energies agreed within 0.13 meV per atom in nine of ten, but about one magnetic run in fifty ended in another state."}, "notes": ["The moments are spins alone, and a site's is that within a sphere whose radius is about 0.4 of its atom's shortest bond.", "The values with spin–orbit coupling rest on a further run, with no atom moved and the spins started along c. All the others leave it out.", "Few compounds of Pa have been made, so a missing competing phase is likelier than usual.", "A partly filled 5f shell has several states in r²SCAN, and a calculation can end in one that is up to 0.1 eV per atom above the lowest, with another gap and another ranking of the magnetic orders.", "The moments on protactinium are the spins alone, without the orbital moment, which opposes the spin and is usually as large or larger. The real moments on protactinium, and their order, may be quite different, or they may vanish.", "r²SCAN puts the filled 5f levels of protactinium too high and the empty ones too low, so the real gap may be much wider than r²SCAN's, as it was by 1.5 to 2 eV in our tests of three dioxides.", "With spin–orbit coupling a gap in r²SCAN+rVV10 is usually too narrow, so it needn't be nearer the real one than the gap without."], "caution": "Some of these results are doubtful; see the notes after them.", "structure": {"cell": {"a": 7.945, "c": 11.393}, "sites": [["Rb", "2c", "1/3", "2/3", 0.25], ["Tl", "2b", 0, 0, 0], ["Pa", "2d", "2/3", "1/3", 0.25], ["Cl", "12i", 0.059, 0.388, 0.6197]], "relaxed_in": "r²SCAN+rVV10", "starting_structure": "a calculated one from the Alexandria database"}, "values": {"magnetic_order": "ferromagnetic", "kind_of_order_is_decided_in_this_method": false, "net_moment_μB_per_formula_unit": 1.0, "magnetisation_T": 0.037, "site_moments_μB": {"Pa": 0.93}, "with_spin_orbit": {"sizes_of_spin_moments_μB": {"Pa": 0.85}, "net_spin_moment_μB_per_formula_unit": 0.93}, "without_it_on_the_same_k_points": {"sizes_of_spin_moments_μB": {"Pa": 0.93}, "net_spin_moment_μB_per_formula_unit": 1.0}}, "ground_state": {"method": "r²SCAN+rVV10", "program": "dft", "energy_above_hull_meV_per_atom": 43}, "notes_on_the_results": {"notes": ["The magnetic order is undecided, since the lowest states are too close to rank with confidence. One of them has opposed spins and no net moment, and the values are for another. The spins lie 7.3 Å or more apart and hardly couple, so they would be paramagnetic at all but the lowest temperatures.", "This is the lowest state found from nine collinear starts. With the full k-points, and relaxed only where that promised a gain, the best other state, in which the share of Pa–Pa pairs that are opposed is all at 7.31 Å, lies within 0.1 meV per Pa of it."]}}